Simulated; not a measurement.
{"formula": "Yb3Os2O10", "space_group": "C2/m", "property": "a calculation that gave no result", "of": {"calculation": "a Mössbauer calculation", "settings": {"element": "Os"}}, "method": {"name": "a Mössbauer calculation, for the crystal as relaxed in r²SCAN", "program": "dft"}, "notes": ["The remaining notes are on the crystal's structure and ground state.", "r²SCAN binds trivalent Yb too weakly, by about 0.6 eV for each Yb atom beyond its usual error, and divalent YbCl₂ by 0.4, in our tests against measurement. It also puts Yb's filled 4f levels too high, which narrows the gap of a compound of divalent Yb or closes it.", "r²SCAN can give a metal moments that are too large, or that the real one lacks, and can choose the wrong order."], "caution": "The crystal's structure or ground state is in some doubt; see the notes after the results.", "structure": {"cell": {"a": 7.5, "b": 7.509, "c": 6.785, "beta": 113.96}, "sites": [["Yb", "2a", 0, 0, 0], ["Yb", "4h", 0, 0.2538, 0.5], ["Os", "4i", 0.3679, 0, 0.8211], ["O", "4i", 0.0891, 0, 0.7139], ["O", "4i", 0.3407, 0, 0.0947], ["O", "4i", 0.3361, 0, 0.5245], ["O", "8j", 0.1328, 0.2522, 0.2157]], "relaxed_in": "r²SCAN", "starting_structure": "a guess, made by putting other elements into another crystal's structure, and relaxing or resizing it with learned potentials"}, "ground_state": {"method": "r²SCAN", "program": "dft", "energy_above_hull_meV_per_atom": 47, "magnetic_order": "antiferromagnetic", "kind_of_order_is_decided_in_this_method": false}, "notes_on_the_results": {"notes": ["The electrons settled in another state when they were calculated again.", "The remaining notes are on the crystal's structure and ground state.", "The magnetic order is undecided, since the lowest states are too close to rank with confidence.", "With an open 4f shell on Yb, the crystal may really have a gap: in our tests r²SCAN left none in NaYbS₂, to which HSE06 gave 2.2 eV.", "The ground state leaves out spin–orbit coupling, which is strong on Os, and can change or remove the moments, and with them the order and any gap.", "A further run with spin–orbit coupling ended with markedly other moments than the ground state's, which may or may not be the coupling's doing."]}, "run_times": {"this_calculation": ["r²SCAN single point with electric field gradients, with its SCF unconverged, 5 runs (30 atoms, spin-polarised, 800 eV cutoff): from 17 min to 98 min (both of those: 180 k-points) on 16 vCPUs (Intel Xeon), summing to 3.8 h.", "r²SCAN single point with electric field gradients, 4 runs (30 atoms, spin-polarised, 800 eV cutoff): from 26 min (180 k-points) to 38 min (336 k-points) on 32 vCPUs (Intel Xeon), summing to 2.1 h.", "Together these used 129 vCPU-hours."]}}